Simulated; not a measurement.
{"property": "adsorption energy", "adsorbate": "SiH2Cl2", "adsorbate_name": "dichlorosilane", "adsorbate_formula": "H2Cl2Si", "surface": "bare tetragonal SrTiO₃(001), SrO-ended", "series": ["Adsorption of the chlorosilanes on bare tetragonal SrTiO₃(001), SrO-ended, changing the number of Cl", "Adsorption of SiH2Cl2 on bare TiO₂ and SrTiO₃, changing the form and face"], "definition": "The energy of the slab with one adsorbate, less those of the relaxed clean slab and the free adsorbate, so that a negative one means binding. It has no zero-point, thermal or spin–orbit term.", "method": "Plane-wave PAW DFT, with a dipole correction and Gaussian smearing of 0.01 eV, extrapolated to none. r²SCAN+rVV10 relaxed the slabs at a cutoff of 570 eV with a shifted 2×2 mesh. rev-vdW-DF2, RPBE-D3, HSE06-D3 and ωB97M-V are self-consistent single points on those structures, at 510 eV (570 for ωB97M-V). D3 is the dftd3 library's, with zero damping for RPBE and Becke–Johnson damping for HSE06. The free adsorbate is in a box, at Γ. The DFT code's cutoffs are the middle of a smooth edge, and its single points have its search for lower electronic states. The slab's runs have no spin, and that with the adsorbate was tested for a magnetic state.", "slab": "The slab was cut from the bulk crystal, with 5 planes, of which the lowest 2 are held. Its back is bare and relaxed. Its cell has 24 Sr, 56 O and 16 Ti, and one adsorbate on one side, which is 0.83 per nm².", "search": "The learned potential PET-MAD with D3 proposed poses from 80 starts and 48 further moves. DFT took a few steps in 8 trials, and went on to relax 3. The search was for the whole molecule, and didn't look for its reactions, whose products may lie much lower. Starts were put in contact, so a barrier may lie between the gas and a structure here.", "known_errors": "Against 25 measured energies of small molecules on bare MgO, TiO₂ and ZnO, r²SCAN+rVV10 passed our check. It missed them by 0.12 eV on average (20% of their mean), always binding too strongly, and changes between like cases by 0.08 eV (23%). The other methods' errors in the energies were 9% in rev-vdW-DF2, 17% in RPBE-D3, 24% in HSE06-D3 and 19% in ωB97M-V. None of those adsorbates had Cl or Si, so this case counts as unchecked. In 76 adsorptions of molecules on silicon and, less often, its oxide and nitride, mostly weak ones, the mean differences from our values corrected to CCSD(T) were 8% (0.05 eV) for r²SCAN+rVV10, 10% for rev-vdW-DF2, 12% for ωB97M-V, 15% for RPBE-D3 and 17% for HSE06-D3. In 70 random cases, two searches that were at least as thorough as this one differed by over 0.05 eV in five (by up to 1.2 eV, or about 50%), and in a sixth only one of them found a minimum with the molecule whole. So a lower structure is missed in a few per cent or more. In 25 cases, 1.3 to 2 times the area moved the energy by 0.02 eV on average (1%), and 0.19 at most. In 27 cases on nine crystalline faces, a slab half as thick again moved it by 0.01 eV on average (1%) and 0.08 at most, but on rutile TiO₂(110) the thickness moved it by up to 0.3 eV (12%).", "notes": ["This slab is the plain cut of the crystal's low-temperature form, and leaves out any reconstruction of the real face."], "adsorption_energy_eV": {"r²SCAN+rVV10": -3.06, "rev-vdW-DF2": -2.77, "RPBE-D3": -2.9, "HSE06-D3": -3.35, "ωB97M-V": -3.16}, "agreement": "The 5 functionals agree on the sign. They span 0.58 eV, or 19% of r²SCAN+rVV10's value.", "in_r²SCAN+rVV10": {"geometry": {"about": "A bond here is a distance within 0.4 Å of the sum of two covalent radii, or 0.3 Å with H.", "binding": "Its Si is bonded to 1 O of the surface; 2 of its Cl are each bonded to 2 Sr of the surface. Within the slab 1 Ti–O bond opened.", "bonds_to_the_surface": {"adsorbate Si (which had bonds to 2 Cl and 2 H) to surface O (which had bonds to 4 Sr and 1 Ti)": {"ang": [1.62], "bond_index_ICOBI": [0.92]}, "adsorbate Cl (which had bonds to 1 Si) to surface Sr (which had bonds to 8 O)": {"ang": [3.12, 3.13, 3.14, 3.16], "bond_index_ICOBI": [0.09, 0.09, 0.09, 0.09]}}, "height_of_its_lowest_Si_over_the_outermost_O_and_Sr_ang": 2.16, "its_most_changed_bonds_free_and_adsorbed_ang": {"Si–Cl": [[2.04, 2.341], [2.04, 2.335]], "Si–H": [[1.473, 1.482], [1.473, 1.479]]}, "largest_move_in_the_slab_but_for_H_ang": {"O": 0.5}, "shortest_distance_to_its_periodic_images_ang": 8.37}, "parts_of_the_energy_eV": {"straining_the_slab": 1.28, "straining_the_adsorbate": 3.33, "joining_the_two_in_those_shapes": -7.67}, "rVV10's_term_within_the_whole_eV": -0.28, "bader_charges_e": {"net_on_the_adsorbate's_atoms": -0.09, "at_its_closest_bonds_before_and_after": {"adsorbate Si (which had bonds to 2 Cl and 2 H)": [2.91, 2.95], "surface O (which had bonds to 4 Sr and 1 Ti)": [-1.39, -1.64], "adsorbate Cl (which had bonds to 1 Si)": [-0.78, -0.81], "surface Sr (which had bonds to 8 O)": [1.61, 1.63]}}, "dipole_of_the_free_adsorbate_debye": 1.12, "shift_of_the_vacuum_level_on_adsorption_eV": 1.5, "vibrations": {"about": "Harmonic and unscaled. The slab is fixed but for atoms bonded to the adsorbate (unless 6.5 or more times as heavy as their partner), so some modes are partly the slab's. The zero-point change is with all of it fixed. The adsorbed list has only modes with over 12% of their kinetic energy on the adsorbate, so it may lack the Si–O stretching against the surface, in which mostly the slab's lighter atom moves. Modes against the surface are rough, and those under 100 cm⁻¹ aren't listed.", "free_per_cm": [2277, 2264, 956, 874, 713, 596, 584, 522, 186], "adsorbed_per_cm": [2211, 2174, 966, 942, 929, 829, 653, 367, 268, 247, 216, 185, 172, 132, 116, 111, 107, 106], "change_of_zero_point_energy_on_adsorption_eV": 0.04}, "other_relaxed_structures": [{"binding": "It is split into ClH2Si (bonded to the surface's O and Sr) and Cl (bonded to the surface's Sr). Within the adsorbate 1 Si–Cl bond opened. Within the slab 1 Ti–O bond opened.", "energy_from_the_same_zero_eV": -2.81}], "structure": {"about": "In Å, from the slab's nearest atom, with z along the outward normal.", "cell_ang": [[11.005, 0.0, 0.0], [0.0, 11.005, 0.0], [0.0, 0.0, 29.0]], "adsorbate": ["Si 0.05 0.06 1.62", "H 1.01 1.02 2.23", "H -0.85 -0.83 2.38", "Cl -1.58 1.72 1.84", "Cl 1.70 -1.58 1.86"], "nearest_atoms_of_the_slab": ["O 0.00 0.00 0.00", "O -2.89 2.98 -0.57", "O 2.96 -2.86 -0.57", "Sr 0.02 2.88 -0.57", "Sr 2.86 0.00 -0.57", "Sr -2.77 0.10 -0.57", "Sr 0.06 -2.76 -0.57", "O 2.83 2.87 -0.48", "O -2.75 -2.74 -0.49", "O -1.25 1.48 -2.26", "Ti 0.04 0.05 -2.53"]}}, "orbital_levels_from_the_vacuum_eV": {"about": "A thin slab's edges differ from a thick crystal's, and may be those of either face. An empty level within 1.2 eV of the vacuum is left out.", "r²SCAN+rVV10": {"clean_slab_over_the_whole_zone": {"highest_filled": -4.12, "lowest_empty": -1.72}, "free_adsorbate": {"highest_filled": -8.08}, "clean_slab_on_the_mesh": {"highest_filled": -4.13, "lowest_empty": -1.39}, "with_the_adsorbate_on_the_mesh": {"highest_filled": -5.58, "lowest_empty": -2.88, "shares_of_those_on_the_adsorbate": [0.01, 0.0]}}, "HSE06": {"clean_slab_over_the_whole_zone": {"highest_filled": -4.76, "lowest_empty": -1.23}, "free_adsorbate": {"highest_filled": -8.72}, "with_the_adsorbate_on_the_mesh": {"highest_filled": -6.26, "lowest_empty": -2.41, "shares_of_those_on_the_adsorbate": [0.01, 0.0]}}}, "runs_below": "They are those on the slab with its adsorbate, and any that ran out of memory. The references' had like inputs, and are left out with their warnings. The first steps were stopped after six on purpose, which the DFT code can call a failure.", "run_times": ["search for poses with the learned potential PET-MAD-S 1.6.0 and D3 (101 atoms): 1,400 s on 16 vCPUs (AMD EPYC).", "r²SCAN+rVV10 first steps from several poses in the DFT code, 2 runs (101 atoms): 744 to 1,650 s each on 8 vCPUs (AMD EPYC, Intel Xeon).", "r²SCAN+rVV10 relaxation, 2 runs (101 atoms): 270 to 537 s each on 8 vCPUs (AMD EPYC, Intel Xeon).", "r²SCAN+rVV10 forces at displaced structures, for vibrations, in the DFT code (101 atoms): 6,052 s on 8 vCPUs (Intel Xeon).", "r²SCAN+rVV10 single point, 2 runs (101 atoms): 245 to 746 s each on 16 vCPUs (AMD EPYC, Intel Xeon).", "rev-vdW-DF2 and RPBE single points (101 atoms): 132 s on 8 vCPUs (AMD EPYC).", "run in the DFT code that needed more memory, 2 runs: 619 to 1,589 s each on 8 vCPUs (AMD EPYC).", "HSE06 single point (101 atoms): 1,922 s on 16 vCPUs (Intel Xeon).", "ωB97M-V single point (101 atoms): 2,430 s on 16 vCPUs (AMD EPYC)."]}